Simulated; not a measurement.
{"formula": "Mg2Ga", "space_group": "Pnma", "property": "orbital make-up of the electronic states", "method": {"name": "r²SCAN, with Löwdin's projections of the states", "program": "our DFT code", "known_error": "In our tests on 61 crystals, our DFT code and VASP agreed within 0.05 eV on a centre and 1 point on a share nine times in ten, but another choice of orbitals often changes a share by 10 to 60% of itself, and typically moves a centre by 0.1 eV, or by 0.3 for an early metal's d and 0.7 for a metal's p."}, "notes": ["Our DFT code projects the states on free atoms' orbitals, made orthogonal by Löwdin's method, and our own script averages over energy, so counts and shares are approximate.", "A shell's centre is the mean energy of the middle 80% of its filled states, over all its element's atoms, and its marks are the means around their 10% and 90% points. Its count includes its share of the bonds, so a formally empty shell has one too.", "Energies are from the Fermi level, and states are counted down to −17 eV. A shell may have gaps between its marks, so its centre is a mean and needn't be a level. Weight in a distant band can pull a mark far out, and the centre too.", "Densities of states are of both spins, and are converged to about 5%, except beside narrow peaks and in dips. Those at the Fermi level are averaged over about 0.1 eV, so beside a steep edge they take in its tail.", "The rest of the states lies in shells that aren't named, such as most elements' outer s, or in no orbital, as between the atoms. Most metals' empty p shells aren't projected on, so their neighbours' counts and shares take in part of that weight."], "structure": {"cell": {"a": 7.835, "b": 3.387, "c": 8.945}, "sites": [["Mg", "4c", 0.0483, 0.25, 0.1495], ["Mg", "4c", 0.1217, 0.25, 0.588], ["Ga", "4c", 0.2552, 0.25, 0.8664]], "relaxed_in": "r²SCAN", "starting_structure": "a calculated one from the Alexandria database"}, "values": {"filled_shells": {"Ga 4s": {"electrons_per_atom": 1.6, "centre_eV": -6.32, "lower_mark_eV": -8.4, "upper_mark_eV": -2.3}, "Ga 4p": {"electrons_per_atom": 3.5, "centre_eV": -2.49, "lower_mark_eV": -5.4, "upper_mark_eV": -0.6}}, "states_at_the_fermi_level_per_eV_per_atom": 0.32, "mean_states_per_eV_per_atom_in_ranges_from_the_fermi_level": {"−1.5 to 0 eV": 0.34, "−0.3 to 0 eV": 0.32, "0 to 0.3 eV": 0.27, "0 to 1.5 eV": 0.32}, "shares_at_the_fermi_level_percent": {"Ga 4p": 56, "Ga 4s": 8, "the rest": 36}, "states_at_the_fermi_level_per_eV_per_atom_of_its_element": {"Ga 4s": 0.073, "Ga 4p": 0.53}}, "ground_state": {"method": "r²SCAN", "program": "our DFT code", "energy_above_hull_meV_per_atom": 12, "magnetic_order": "none"}, "notes_on_the_results": {"notes": ["Within 1.5 eV of the Fermi level the density of states, per eV and atom and averaged over about 0.1 eV, is highest (0.40) at the lower end of that range. Within 1.5 eV of the Fermi level it is lowest (0.23) at +0.30 eV.", "The remaining notes are on the crystal's structure and ground state.", "The crystal lies 12 meV per atom above another structure of this formula, a measured one (COD 1523635) in space group P-62c."]}, "run_times": {"this_property": ["Our DFT code, r²SCAN single point with density of states (12 atoms, 220 k-points, 1,368-point k-mesh for the density of states): 18 s on 16 vCPUs (AMD EPYC)."]}}